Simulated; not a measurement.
{"formula": "BaAgBe2Cl8", "space_group": "R-3", "property": "band gap", "method": {"name": "HSE06, without phonons or spin–orbit coupling", "program": "The DFT code, with its own PAW data", "known_error": "We have no test on such magnets, and in our tests on 44 magnetic insulators of 3d metals HSE06 missed the measured gap by 0.7 eV on average."}, "notes": ["The remaining notes are on the crystal's structure and ground state.", "Without a U, r²SCAN can turn an insulating oxide or halide with moments into a metal.", "r²SCAN can give a metal moments that are too large, or that the real one lacks, and can choose the wrong order."], "caution": "The crystal's structure or ground state is in some doubt; see the notes after the results.", "structure": {"cell": {"a": 5.996, "c": 26.089}, "sites": [["Ag", "3a", 0, 0, 0], ["Ba", "3b", 0, 0, 0.5], ["Be", "6c", 0, 0, 0.2507], ["Cl", "6c", 0, 0, 0.1731], ["Cl", "18f", 0.0038, 0.3536, 0.9402]], "relaxed_in": "r²SCAN", "starting_structure": "a calculated one from the Alexandria database"}, "values": {"band_gap_eV": 0.65, "gap_type": null, "least_direct_gap_eV": null, "sizes_of_the_largest_moments_within_atomic_spheres_μB": {"Ag": 0.41}}, "ground_state": {"method": "r²SCAN", "program": "dft", "energy_above_hull_meV_per_atom": 53, "band_gap_eV": 0.0, "magnetic_order": "ferromagnetic", "kind_of_order_is_decided_in_this_method": false}, "notes_on_the_results": {"notes": ["By itself the majority spin has a gap of 6.12 eV, and the minority spin one of 0.65.", "The band edges were sought over the whole zone, but the least direct gap wasn't.", "HSE06's state is the lowest that the DFT code found in a search among other orbitals, spin states and valences, in the ground state's cell and magnetic order.", "It lies 9.5 meV per atom below the state that HSE06 reaches without a search, which has no gap.", "Its orbitals appear to be complex ones, which carry currents even without spin–orbit coupling, since the DFT code gave up the symmetry between k and −k for them.", "Exact exchange can favour those in a structure that is held symmetric, whereas a distortion might favour real orbitals, with another gap.", "The search can miss a lower state, and doesn't try orders of the charges or orbitals that need a larger cell.", "The gap is from a k-mesh of 64 points, and changes by under 1% on one of 242.", "The structure was relaxed as a metal's, since r²SCAN leaves it no gap.", "The remaining notes are on the crystal's structure and ground state.", "The magnetic order is undecided, since the lowest states are too close to rank with confidence.", "The Ag ions lie on a symmetry axis and, by a rough count from the net moment, may have their d level partly filled. Uniform strains that split it led to no clearly lower state, but no run started from a Jahn–Teller distortion that alternates from ion to ion. So r²SCAN could have missed a gap that needs such a distortion, or an order of the orbitals or charges.", "The ground state's Fermi level lies about 0.2 eV below a gap of about 4.8 eV, with 1 hole between them for every 12 atoms."]}, "run_times": {"this_property": ["HSE06 single point (12 atoms, 64 k-points, spin-polarised): 1.8 min on 16 vCPUs (Intel Xeon).", "HSE06 search for a lower state of the electrons (12 atoms, 64 k-points, spin-polarised): 12 min on 16 vCPUs (Intel Xeon).", "HSE06 single point with a search for the band edges (12 atoms, 64 k-points, spin-polarised): 4.1 min on 16 vCPUs (Intel Xeon).", "HSE06 single point with a search for the band edges, on a denser k-mesh (12 atoms, 242 k-points, spin-polarised): 16 min on 16 vCPUs (Intel Xeon).", "Together these used 9.1 vCPU-hours."]}}